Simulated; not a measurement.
{"formula": "Li4PtCdPb2", "space_group": "P-4m2", "property": "band gap", "method": {"name": "HSE06, without phonons or spin–orbit coupling", "program": "dft", "known_error": "In our tests HSE06 closed several narrow gaps, of up to 0.3 eV, and an optical one of 0.75 eV. A zero can also be false where the real crystal has a lower symmetry."}, "values": {"band_gap_eV": 0.0, "band_gap_with_spin_orbit_eV": null}, "structure": {"cell": {"a": 4.662, "c": 6.872}, "sites": [["Li", "1a", 0, 0, 0], ["Li", "1c", 0.5, 0.5, 0.5], ["Li", "2g", 0, 0.5, 0.2172], ["Pt", "1b", 0.5, 0.5, 0], ["Cd", "1d", 0, 0, 0.5], ["Pb", "2g", 0, 0.5, 0.7696]], "relaxed_in": "r²SCAN", "starting_structure": "a calculated one from the Open Quantum Materials Database"}, "ground_state": {"method": "r²SCAN", "program": "dft", "energy_above_hull_meV_per_atom": 16, "band_gap_eV": 0.0, "band_gap_with_spin_orbit_eV": 0.0, "magnetic_order": "none"}, "notes_on_the_results": {"notes": ["HSE06 with spin–orbit coupling wasn't run, since so plain a metal would have no gap with it either."]}, "run_times": {"this_property": ["HSE06 single point with band energies (8 atoms, 108 k-points, bands at 6 k-points): 52 s on 16 vCPUs (Intel Xeon)."]}}